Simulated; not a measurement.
{"film": "amorphous CaMgSi₂O₆", "guest": "Ru", "charge": "+2", "method": "Plane-wave PAW DFT in our DFT code, at Γ, in fixed periodic cells with one added atom of the guest. Many starts were proposed by a learned potential, and r²SCAN found every structure here, with a cutoff of 330 eV, coarse grids and a held total spin. Energies are single points at those structures, with a free spin and the program's search for lower electronic states, in r²SCAN, r²SCAN+rVV10 and PBEsol at 570 eV, and in HSE06 and DD-PBE0 at 510 eV. (The cutoffs are smooth, and the program's warnings quote their upper ends, 10% higher.) Another method may prefer another site, spin or path than r²SCAN's. DD-PBE0 is PBE0 with 1/ε∞ of exact exchange, here 0.38. A full shell with a wide gap was tested for a magnetic state only in r²SCAN. There is no spin–orbit coupling, and no thermal or zero-point term. A cell's highest filled and lowest empty Kohn–Sham levels are given where they lie at the guest, shifted for its images, which can put them outside the gap.", "cells": "The film is modelled by 6 periodic cells, with no surface, which were chosen from 8 for a low energy, a wide gap and few dangling bonds. First the learned potential PET-MAD-S 1.6 quenched them from the melt at a median rate of about 70 K/ps, with springs to keep hot anions from pairing. r²SCAN, in an earlier build of our DFT code, then aged each by keeping whichever of over 100 local disturbances lowered it, and r²SCAN+rVV10 relaxed it to zero stress. This record uses 2 of them.", "check_against_measurements": "This film and charge haven't been checked. In the method's main check, which it missed, singly charged ions' barriers in SiO₂ and As₂Se₃ were about a quarter too low. Six looser comparisons were from 56% too low to 31% too high, and four disputed or doubtful measurements were missed by factors of 2 to 9.", "known_errors": "Cells' barriers scatter by a median 21% of their mean. A missed chain leaves a barrier too high, and a missed site too low. Searched twice as hard from another seed, 11 barriers under 2.8 eV moved by a mean of 7% (37% at worst). Higher ones are usually too high: 11 moved by a mean of 12% (39% at worst), mostly downwards. The RPA, at r²SCAN's structures, differed from 113 full shells' barriers by a mean of 4%, and VASP's r²SCAN from 14 barriers by 1%. In cells four times as large, 9 barriers at charge +1 moved by a mean of 1.4%, and 3 other saddles weren't found again. Real films have rarer and deeper traps, and other defects, than a few small cells do.", "film_alone": {"atoms_in_a_cell": {"Ca": 11, "Mg": 11, "O": 66, "Si": 22}, "density_g_per_cm3": 2.88, "r²SCAN_permittivity_at_Γ_as_a_median_of_three_cells": {"static": 7.91, "optical": 2.63}, "gap_at_Γ_eV": {"r²SCAN": 4.8, "r²SCAN+rVV10": 4.7, "PBEsol": 4.13, "HSE06": 5.9, "DD-PBE0": 7.95}}, "definitions": "A cell's barrier is the highest top on the lowest chain of hops found that takes the guest from its lowest site to a site at least 10 Å away, and counts from the lowest site. The search, in r²SCAN, pulled the guest from the low sites in many directions, ran elastic bands between some of them, converged the saddles that mattered, and relaxed to both sides of each. The other methods were run only at the first site and r²SCAN's one or two highest tops, so they can miss their own highest. It's that atom's own barrier, with no field and no other defect. The charge is the whole cell's, and the barrier has no correction for its images. The film's strain energy is that of its atoms as they stand, with the guest taken away, over the untouched film. Its lasting change compares the last site with the first, each emptied and relaxed. Two of the film's atoms count as bonded up to 0.33 Å over their covalent radii's sum, unless both are Si, Ge, B or P and they share two or more N, O or C neighbours. A bond is listed as broken or made only if their distance also changes by over 0.5 Å, and a metal's contacts with metals, Si or Ge aren't listed.", "this_charge's_mean_energy_over_the_stablest_at_mid-gap_eV": {"r²SCAN": 0.0, "HSE06": 0.0}, "mean_barrier_eV": {"r²SCAN": 2.65, "r²SCAN+rVV10": 2.63, "PBEsol": 2.59, "HSE06": 2.67, "DD-PBE0": 2.67}, "methods_spread_percent_of_r²SCAN's": 3, "methods_agree_on_the_cells'_order": true, "rates": {"about": "log₁₀ of the rate a second of such a move, from each method's mean barrier, with an assumed prefactor of 10¹³ a second, no field, and the film and the charge unchanged. An error of 0.2 eV is 1.5 powers of ten at 400 °C.", "100 °C": {"r²SCAN": -22.8, "r²SCAN+rVV10": -22.5, "PBEsol": -22.0, "HSE06": -23.1, "DD-PBE0": -23.1, "r²SCAN's_slowest_and_fastest_cells": [-26.4, -19.1]}, "400 °C": {"r²SCAN": -6.8, "r²SCAN+rVV10": -6.7, "PBEsol": -6.4, "HSE06": -7.0, "DD-PBE0": -7.0, "r²SCAN's_slowest_and_fastest_cells": [-8.8, -4.8]}}, "by_cell": {"cell 1": {"search": "9 paths that a learned potential proposed, 402 pulls and 15 bands met 219 sites and 49 converged saddles, in 17,953 force calls, of which the last 459 gained little or nothing.", "barrier_eV": {"r²SCAN": 2.91, "r²SCAN+rVV10": 2.89, "PBEsol": 3.02, "HSE06": 3.0, "DD-PBE0": 2.97}, "r²SCAN": {"lowest_site": {"film's_bonds_changed": {"broken": {"Ca–O": 7, "Mg–O": 1}, "made": {"Ca–O": 3, "Mg–O": 1}}, "neighbours_Å": "O 2.10, O 2.12, O 2.17, O 2.18, O 2.27, O 2.32", "guest's_Bader_charge_e": 1.09, "cell's_moment_μB": 0, "highest_filled_level": {"over_the_film's_valence_edge_eV": 1.81, "share_on_the_guest": 0.75}, "lowest_empty_level": {"over_the_film's_valence_edge_eV": 3.98, "share_on_the_guest": 0.66}, "film's_strain_energy_eV": 3.49, "atoms_within_3.6_Å_of_the_guest_xyz": "O -0.83 -1.84 0.56; O 0.39 0.27 2.06; O 0.69 2.05 -0.13; O 2.08 -0.58 0.28; O -2.10 0.54 0.66; O -0.37 -0.31 -2.27; Si 1.94 -0.29 1.91; Mg -1.47 -0.72 2.30; Ca -0.93 2.23 1.71; Ca 0.60 1.84 -2.48; Ca 1.58 -1.65 -2.42; Si -1.85 -0.95 -2.66; Si -3.37 0.56 -0.39; O -2.99 -0.26 -1.74; Si -0.64 -3.43 0.63"}, "highest_top": {"distance_from_the_lowest_site_Å": 9.8, "film's_bonds_changed_since_then": {"broken": {"Ca–O": 4, "Mg–O": 2}, "made": {"Ca–O": 7, "Mg–O": 2}}, "neighbours_Å": "O 2.07, O 2.08, O 2.20, O 2.26", "guest's_Bader_charge_e": 1.11, "cell's_moment_μB": 0.0, "highest_filled_level": {"over_the_film's_valence_edge_eV": 0.26, "share_on_the_guest": 0.76}, "lowest_empty_level": {"over_the_film's_valence_edge_eV": 1.96, "share_on_the_guest": 0.76}, "film's_strain_energy_eV": 2.96, "atoms_within_3.6_Å_of_the_guest_xyz": "O 1.36 -1.27 -0.89; O 1.54 0.87 1.09; O -0.96 1.16 1.61; O 0.39 1.24 -1.85; Si 0.46 2.13 1.49; O -2.29 0.20 -1.57; O -0.10 -2.44 1.58; O -1.00 -2.18 -1.65; Si 0.54 -2.55 -1.46; Mg 2.87 -0.89 0.45; O 0.37 3.09 0.21; Si -1.72 -0.98 -2.45; Ca -1.54 2.51 -1.47; Si -1.09 0.54 3.23; Ca 2.38 2.44 -0.89; Si 0.36 0.78 -3.42"}, "hops": [{"top_eV": 2.51, "neighbours_at_the_top_Å": "O 2.00, O 2.04, O 2.12, O 2.14, Ca 2.73", "next_site_eV": 1.2, "neighbours_there_Å": "O 2.13, O 2.15, O 2.17, O 2.19, O 2.20", "guest_moves_Å": 3.8, "film's_largest_move_Å": 2.8, "lesser_sites_passed": 7}, {"top_eV": 1.85, "neighbours_at_the_top_Å": "O 2.08, O 2.10, O 2.19, O 2.25, Si 2.38, O 2.48", "next_site_eV": 0.5, "neighbours_there_Å": "O 2.04, O 2.09, O 2.12, O 2.18, O 2.29", "guest_moves_Å": 2.2, "film's_largest_move_Å": 2.0, "lesser_sites_passed": 1}, {"top_eV": 2.63, "neighbours_at_the_top_Å": "O 2.04, O 2.07, O 2.17, O 2.22, O 2.40", "next_site_eV": 2.5, "neighbours_there_Å": "O 1.98, O 2.08, O 2.20, O 2.24, O 2.32", "guest_moves_Å": 3.1, "film's_largest_move_Å": 1.4, "lesser_sites_passed": 2}, {"top_eV": 2.05, "neighbours_at_the_top_Å": "O 1.88, O 2.06, O 2.23, O 2.30", "next_site_eV": 2.0, "neighbours_there_Å": "O 1.93, O 2.07, O 2.10, O 2.20", "guest_moves_Å": 0.7, "film's_largest_move_Å": 1.0}, {"top_eV": 2.55, "neighbours_at_the_top_Å": "O 1.96, O 2.01, O 2.11, O 2.38", "next_site_eV": 2.21, "neighbours_there_Å": "O 2.03, O 2.08, O 2.15, O 2.18, O 2.37", "guest_moves_Å": 0.7, "film's_largest_move_Å": 1.2}, {"top_eV": 2.91, "neighbours_at_the_top_Å": "O 2.07, O 2.08, O 2.20, O 2.26", "next_site_eV": 2.57, "neighbours_there_Å": "O 2.11, O 2.15, O 2.19, O 2.21, O 2.22, O 2.26, Si 2.40, Ca 2.89", "guest_moves_Å": 1.6, "film's_largest_move_Å": 0.7, "lesser_sites_passed": 1}], "film's_bonds_changed_at_the_end": {"broken": {"Ca–O": 4, "Mg–O": 3}, "made": {"Ca–O": 8, "Mg–O": 1}}, "lasting_change_in_the_film_eV": -0.56}}, "cell 2": {"search": "7 paths that a learned potential proposed, 777 pulls (14 of them drawing together atoms of the film that had lost a bond) and 20 bands met 301 sites and 89 converged saddles, in 27,979 force calls, of which the last 4,479 gained little or nothing.", "barrier_eV": {"r²SCAN": 2.38, "r²SCAN+rVV10": 2.37, "PBEsol": 2.16, "HSE06": 2.34, "DD-PBE0": 2.37}, "r²SCAN": {"lowest_site": {"film's_bonds_changed": {"broken": {"Ca–O": 1, "Mg–O": 4, "Si–O": 2}, "made": {"Mg–O": 5, "Si–O": 1}}, "neighbours_Å": "O 2.04, O 2.05, O 2.05, O 2.16", "guest's_Bader_charge_e": 1.13, "cell's_moment_μB": 2.0, "guest's_Hirshfeld_moment_μB": 1.73, "highest_filled_level": {"over_the_film's_valence_edge_eV": 1.18, "share_on_the_guest": 0.81}, "lowest_empty_level": {"over_the_film's_valence_edge_eV": 2.61, "share_on_the_guest": 0.77}, "film's_strain_energy_eV": 3.74, "atoms_within_3.6_Å_of_the_guest_xyz": "O -0.17 1.99 -0.42; O 1.10 0.08 -1.73; O -0.74 0.37 1.88; O -0.19 -2.13 0.31; Si 2.70 0.06 -1.28; Si -0.05 1.77 2.41; Ca -0.74 -0.73 -2.81; Si -1.61 2.43 -0.99; O 2.86 1.42 -0.27; O 1.27 2.37 1.81; O -1.86 1.43 -2.26; Si -0.84 -3.12 -0.81; Mg 1.45 3.00 -0.08; O -3.26 -0.65 0.61; O -2.74 2.08 0.18; O 3.14 -1.30 -0.61"}, "highest_top": {"distance_from_the_lowest_site_Å": 9.8, "film's_bonds_changed_since_then": {"broken": {"Ca–O": 5, "Mg–O": 4, "Si–O": 1}, "made": {"Ca–O": 4, "Mg–O": 3, "Si–O": 2}}, "neighbours_Å": "O 2.01, O 2.12, O 2.13, O 2.23, O 2.52, Ca 2.81", "guest's_Bader_charge_e": 1.04, "cell's_moment_μB": 2.0, "guest's_Hirshfeld_moment_μB": 1.66, "highest_filled_level": {"over_the_film's_valence_edge_eV": 0.69, "share_on_the_guest": 0.7}, "lowest_empty_level": {"over_the_film's_valence_edge_eV": 2.05, "share_on_the_guest": 0.59}, "film's_strain_energy_eV": 3.03, "atoms_within_3.6_Å_of_the_guest_xyz": "O 0.12 -0.31 -1.98; O -0.12 2.09 0.33; O 0.73 0.45 1.95; O -1.75 -1.37 0.13; O 2.25 -1.07 -0.40; Si 1.27 1.83 1.19; Ca 0.54 -2.66 -0.74; Ca -1.73 1.39 2.02; O 2.46 1.78 0.15; Si -1.07 0.29 -2.91; Mg 0.09 2.82 -1.45; O 0.32 -2.72 1.63; Mg 0.89 -1.32 2.80; O -1.35 1.83 -2.42; Ca 2.57 0.45 -2.08; Si -2.49 -1.69 1.56; O -2.02 -0.77 2.78"}, "hops": [{"top_eV": 1.7, "neighbours_at_the_top_Å": "O 2.03, O 2.03, O 2.07, O 2.17", "next_site_eV": 0.72, "neighbours_there_Å": "O 2.01, O 2.03, O 2.15, O 2.16", "guest_moves_Å": 0.2, "film's_largest_move_Å": 1.5, "lesser_sites_passed": 2}, {"top_eV": 2.08, "neighbours_at_the_top_Å": "O 2.06, O 2.07, O 2.17, O 2.35, O 2.50, Mg 2.53", "next_site_eV": 1.46, "neighbours_there_Å": "O 2.06, O 2.08, O 2.12, O 2.17, O 2.65, Ca 2.90", "guest_moves_Å": 2.8, "film's_largest_move_Å": 2.5, "lesser_sites_passed": 3}, {"top_eV": 2.08, "neighbours_at_the_top_Å": "O 2.01, O 2.06, O 2.24, O 2.46, O 2.71, Ca 2.78", "next_site_eV": 0.62, "neighbours_there_Å": "O 2.02, O 2.04, O 2.15, O 2.21, O 2.47, Ca 2.99", "guest_moves_Å": 6.4, "film's_largest_move_Å": 1.0, "lesser_sites_passed": 10}, {"top_eV": 2.12, "top_is": "the highest point of a pull or a band, as no saddle converged", "neighbours_at_the_top_Å": "O 1.98, O 2.08, O 2.12, O 2.35, O 2.71, Ca 2.75, Ca 2.98", "next_site_eV": 1.38, "neighbours_there_Å": "O 1.94, O 2.05, O 2.09, O 2.13, Ca 2.79", "guest_moves_Å": 2.2, "film's_largest_move_Å": 1.2, "lesser_sites_passed": 2}, {"top_eV": 2.36, "neighbours_at_the_top_Å": "O 1.98, O 2.03, O 2.19, O 2.24, O 2.62, Ca 3.76", "next_site_eV": 0.69, "neighbours_there_Å": "O 2.06, O 2.07, O 2.09, O 2.15, O 2.56, Ca 2.88", "guest_moves_Å": 2.6, "film's_largest_move_Å": 2.5, "lesser_sites_passed": 6}, {"top_eV": 2.38, "neighbours_at_the_top_Å": "O 2.01, O 2.12, O 2.13, O 2.23, O 2.52, Ca 2.81", "next_site_eV": 1.89, "neighbours_there_Å": "O 1.98, O 2.07, O 2.09, O 2.14, Ca 2.98, Ca 3.03", "guest_moves_Å": 2.9, "film's_largest_move_Å": 2.2, "lesser_sites_passed": 4}], "film's_bonds_changed_at_the_end": {"broken": {"Ca–O": 6, "Mg–O": 4, "Si–O": 1}, "made": {"Ca–O": 6, "Mg–O": 4, "Si–O": 2}}, "lasting_change_in_the_film_eV": -0.62}}}, "doubts": ["Some of these results are doubtful; see the notes after them."], "notes_on_the_results": {"doubts": ["The search in cell 1 was still finding lower chains or sites near its end."]}, "run_times": ["further relaxations at one charge, in r²SCAN at the searches' cutoff, in our DFT code, 2 runs (111 atoms): 118 to 199 s each on one H100.", "a stretch of the search for hops, in r²SCAN at the searches' cutoff, in our DFT code, 5 runs (111 atoms): 385 to 4,224 s each on one H100.", "searches for saddles and their ends with a learned potential, and not DFT, 4 runs (111 atoms): 636 to 882 s each on one shared H100.", "saddles from proposed paths, in r²SCAN at the searches' cutoff, in our DFT code, 2 runs (111 atoms): 306 to 351 s each on one H100.", "bands that could complete a lower chain, in r²SCAN at the searches' cutoff, in our DFT code, 2 runs (111 atoms): 62 to 72 s each on one H100.", "single points in r²SCAN, with the search for lower states, in our DFT code, 8 runs (110 to 111 atoms): 36 to 2,413 s each on 8 vCPUs (AMD EPYC, AMD EPYC 9755).", "single points in r²SCAN, then r²SCAN+rVV10, then PBEsol, with the search for lower states, in our DFT code, 5 runs (111 atoms): 197 to 1,209 s each on 8 vCPUs (AMD EPYC, AMD EPYC 9755).", "single points in HSE06, then DD-PBE0, with the search for lower states, in our DFT code, 5 runs (111 atoms): 43 to 117 s each on one H100.", "relaxations of the film with the guest taken out, in r²SCAN at the searches' cutoff, in our DFT code, 2 runs (110 atoms): 241 to 401 s each on 4 vCPUs (AMD EPYC 9755)."]}